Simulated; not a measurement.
{"material": "amorphous B₂Ba₂O₅ on 4H-SiC", "family": "amorphous insulators on GaN and silicon carbide", "design": {"channel": "4H-SiC", "host": "B", "guest": "Ba", "share": 0.5, "nitrogen": 0}, "what": "one periodic stack of amorphous B₂Ba₂O₅ and 4H-SiC(0001), with two interfaces", "formula": "Ba22B22C120H24O67Si120", "method": "Quenched from the melt with the learned potential PET-MAD, and partly relaxed in r²SCAN with the channel's inner planes held. The barriers use this stack's line-up, HSE06 edges for the channel, and dielectric-dependent PBE0 edges for the vibrating glass. The channel is two mirrored halves, whose backs are capped with hydrogen and face each other across a gap.", "check_against_measurements": {"summary": "Barriers for holes were compared with 18 photoemission values from three groups, mostly of simple oxides on GaN. A change of insulator within one group's values was 0.63 eV off, against 1.03 eV for predicting no change, but among the metal oxides alone it was hardly better than predicting no change. Barriers for electrons failed the same check (1.6 eV off, no better than no change), and oxynitrides, the interface's own dipole and the other properties are unchecked.", "properties": {"barrier for holes": {"bar": "missed, with an error in a change of 0.63 eV, where 0.5 was allowed and predicting no change gives 1.03", "least_change_taken_as_resolved": "0.65 eV"}}, "failed": {"barrier for electrons": "an error in a change of 1.63 eV, against a bar of 0.50 and 1.60 for predicting no change"}}, "known_limit": "Against 12 measured cases on GaN and SiC, ten of this method's conduction edges were within about 0.8 eV, as often high as low. MgO's was about 3 eV too low, and that of an oxide of Al and Ti 1.5 eV too high. So a change in the barrier for electrons between insulators was no better than predicting none.", "caveats": ["By our own rule, a cell is partly crystallised if its cations' strongest Bragg peak is over half a perfect crystal's. Glassy ones have 0.15 to 0.4 of it, and some lie between.", "The hybrid's gaps of these glasses can miss those of real films by about 2 eV either way. Silica's is 9.9 eV against a measured 8.9 (Afanas'ev and Stesmans, 2000), and MgO's barriers on GaN are 2.3 eV for holes and 0.1 for electrons, against a measured 1.2 and 2.8 (Supardan and colleagues, 2019)."], "quench_ps": 13.8, "partly_crystallised": false, "strongest_bragg_peak_of_the_cations": 0.174, "barriers_ev": {"electrons": 0.002, "holes": 2.813}, "r2scan_gap_at_one_k_point_ev": 1.724, "largest_force_left_ev_angstrom": 0.335, "structure_from_learned_potential": {"lattice_angstrom": [[9.228, 5.328, 0.0], [-9.228, 5.328, 0.0], [0.0, 0.0, 50.701]], "sites_fractional": [["Si", 0.0011, 0.5007, 0.5418], ["Si", 0.1709, 0.8374, 0.5424], ["Si", 0.9971, 0.0004, 0.5439], ["Si", 0.1688, 0.3346, 0.5396], ["Si", 0.3332, 0.6684, 0.5313], ["Si", 0.3311, 0.1669, 0.5417], ["Si", 0.4976, 0.4977, 0.5394], ["Si", 0.6615, 0.8302, 0.5433], ["Si", 0.4988, 0.0054, 0.542], ["Si", 0.6687, 0.336, 0.5383], ["Si", 0.8295, 0.6604, 0.5402], ["Si", 0.8315, 0.1665, 0.5436], ["C", 0.1656, 0.6677, 0.5278], ["C", 0.3326, 0.0017, 0.5282], ["C", 0.1629, 0.1651, 0.5287], ["C", 0.3341, 0.5007, 0.5264], ["C", 0.5003, 0.8367, 0.5282], ["C", 0.4991, 0.3336, 0.5275], ["C", 0.6648, 0.6657, 0.5287], ["C", 0.8298, 0.9974, 0.5302], ["C", 0.667, 0.1676, 0.5284], ["C", 0.8369, 0.5009, 0.5271], ["C", 0.9985, 0.8326, 0.5304], ["C", 0.0008, 0.3339, 0.5291], ["Si", 0.1653, 0.667, 0.4902], ["Si", 0.3332, 0.0008, 0.4914], ["Si", 0.1648, 0.1651, 0.4915], ["Si", 0.3333, 0.4991, 0.4894], ["Si", 0.5015, 0.8355, 0.4904], ["Si", 0.4998, 0.3329, 0.4907], ["Si", 0.667, 0.6669, 0.4912], ["Si", 0.8332, 0.9996, 0.4923], ["Si", 0.6667, 0.1666, 0.4913], ["Si", 0.8341, 0.5, 0.4905], ["Si", 0.9999, 0.8342, 0.492], ["Si", 0.9991, 0.3325, 0.4916], ["C", 0.1667, 0.5, 0.4785], ["C", 0.3333, 0.8333, 0.4785], ["C", 0.1667, 1.0, 0.4785], ["C", 0.3333, 0.3333, 0.4785], ["C", 0.5, 0.6667, 0.4785], ["C", 0.5, 0.1667, 0.4785], ["C", 0.6667, 0.5, 0.4785], ["C", 0.8333, 0.8333, 0.4785], ["C", 0.6667, 1.0, 0.4785], ["C", 0.8333, 0.3333, 0.4785], ["C", 0.0, 0.6667, 0.4785], ["C", 0.0, 0.1667, 0.4785], ["Si", 0.1667, 0.5, 0.4412], ["Si", 0.3333, 0.8333, 0.4412], ["Si", 0.1667, 1.0, 0.4412], ["Si", 0.3333, 0.3333, 0.4412], ["Si", 0.5, 0.6667, 0.4412], ["Si", 0.5, 0.1667, 0.4412], ["Si", 0.6667, 0.5, 0.4412], ["Si", 0.8333, 0.8333, 0.4412], ["Si", 0.6667, 1.0, 0.4412], ["Si", 0.8333, 0.3333, 0.4412], ["Si", 0.0, 0.6667, 0.4412], ["Si", 0.0, 0.1667, 0.4412], ["C", 0.1667, 0.6667, 0.4287], ["C", 0.3333, 0.0, 0.4287], ["C", 0.1667, 0.1667, 0.4287], ["C", 0.3333, 0.5, 0.4287], ["C", 0.5, 0.8333, 0.4287], ["C", 0.5, 0.3333, 0.4287], ["C", 0.6667, 0.6667, 0.4287], ["C", 0.8333, 0.0, 0.4287], ["C", 0.6667, 0.1667, 0.4287], ["C", 0.8333, 0.5, 0.4287], ["C", 0.0, 0.8333, 0.4287], ["C", 0.0, 0.3333, 0.4287], ["Si", 0.1667, 0.6667, 0.3915], ["Si", 0.3333, 0.0, 0.3915], ["Si", 0.1667, 0.1667, 0.3915], ["Si", 0.3333, 0.5, 0.3915], ["Si", 0.5, 0.8333, 0.3915], ["Si", 0.5, 0.3333, 0.3915], ["Si", 0.6667, 0.6667, 0.3915], ["Si", 0.8333, 0.0, 0.3915], ["Si", 0.6667, 0.1667, 0.3915], ["Si", 0.8333, 0.5, 0.3915], ["Si", 0.0, 0.8333, 0.3915], ["Si", 0.0, 0.3333, 0.3915], ["C", 1.0, 0.5, 0.3792], ["C", 0.1667, 0.8333, 0.3792], ["C", 0.0, 0.0, 0.3792], ["C", 0.1667, 0.3333, 0.3792], ["C", 0.3333, 0.6667, 0.3792], ["C", 0.3333, 0.1667, 0.3792], ["C", 0.5, 0.5, 0.3792], ["C", 0.6667, 0.8333, 0.3792], ["C", 0.5, 1.0, 0.3792], ["C", 0.6667, 0.3333, 0.3792], ["C", 0.8333, 0.6667, 0.3792], ["C", 0.8333, 0.1667, 0.3792], ["Si", 1.0, 0.5, 0.3419], ["Si", 0.1667, 0.8333, 0.3419], ["Si", 0.0, 0.0, 0.3419], ["Si", 0.1667, 0.3333, 0.3419], ["Si", 0.3333, 0.6667, 0.3419], ["Si", 0.3333, 0.1667, 0.3419], ["Si", 0.5, 0.5, 0.3419], ["Si", 0.6667, 0.8333, 0.3419], ["Si", 0.5, 1.0, 0.3419], ["Si", 0.6667, 0.3333, 0.3419], ["Si", 0.8333, 0.6667, 0.3419], ["Si", 0.8333, 0.1667, 0.3419], ["C", 0.1667, 0.6667, 0.3294], ["C", 0.3333, 0.0, 0.3294], ["C", 0.1667, 0.1667, 0.3294], ["C", 0.3333, 0.5, 0.3294], ["C", 0.5, 0.8333, 0.3294], ["C", 0.5, 0.3333, 0.3294], ["C", 0.6667, 0.6667, 0.3294], ["C", 0.8333, 0.0, 0.3294], ["C", 0.6667, 0.1667, 0.3294], ["C", 0.8333, 0.5, 0.3294], ["C", 0.0, 0.8333, 0.3294], ["C", 0.0, 0.3333, 0.3294], ["H", 0.1667, 0.6667, 0.3083], ["H", 0.3333, 0.0, 0.3083], ["H", 0.1667, 0.1667, 0.3083], ["H", 0.3333, 0.5, 0.3083], ["H", 0.5, 0.8333, 0.3083], ["H", 0.5, 0.3333, 0.3083], ["H", 0.6667, 0.6667, 0.3083], ["H", 0.8333, 0.0, 0.3083], ["H", 0.6667, 0.1667, 0.3083], ["H", 0.8333, 0.5, 0.3083], ["H", 0.0, 0.8333, 0.3083], ["H", 0.0, 0.3333, 0.3083], ["Si", 0.0068, 0.5096, 0.9974], ["Si", 0.1712, 0.8404, 0.0011], ["Si", 0.0006, 0.0086, 0.9985], ["Si", 0.1724, 0.3405, 0.9991], ["Si", 0.3398, 0.6655, 0.0005], ["Si", 0.3307, 0.1626, 0.0009], ["Si", 0.4942, 0.4965, 0.0004], ["Si", 0.6725, 0.8347, 0.9986], ["Si", 0.4972, 0.9969, 0.9987], ["Si", 0.6638, 0.3326, 0.9964], ["Si", 0.8329, 0.665, 0.0082], ["Si", 0.8326, 0.1694, 0.9975], ["C", 0.172, 0.6721, 0.0115], ["C", 0.3343, 0.0009, 0.0138], ["C", 0.1677, 0.1705, 0.0121], ["C", 0.3346, 0.5009, 0.0143], ["C", 0.5045, 0.8335, 0.0119], ["C", 0.4993, 0.3321, 0.0115], ["C", 0.6648, 0.6642, 0.0125], ["C", 0.8339, 0.0032, 0.0119], ["C", 0.6649, 0.1681, 0.0109], ["C", 0.8342, 0.4979, 0.0115], ["C", 0.9997, 0.8358, 0.0122], ["C", 0.0022, 0.3387, 0.0104], ["Si", 0.1681, 0.6673, 0.0492], ["Si", 0.3343, 0.0002, 0.0501], ["Si", 0.1665, 0.168, 0.0493], ["Si", 0.333, 0.4996, 0.0503], ["Si", 0.5013, 0.8341, 0.0491], ["Si", 0.4997, 0.3324, 0.0491], ["Si", 0.6652, 0.6665, 0.0503], ["Si", 0.8332, 0.0015, 0.0489], ["Si", 0.666, 0.1667, 0.0484], ["Si", 0.8333, 0.4977, 0.0498], ["Si", 0.0006, 0.8348, 0.0503], ["Si", 0.0005, 0.3342, 0.0484], ["C", 0.1667, 0.5, 0.062], ["C", 0.3333, 0.8333, 0.062], ["C", 0.1667, 1.0, 0.062], ["C", 0.3333, 0.3333, 0.062], ["C", 0.5, 0.6667, 0.062], ["C", 0.5, 0.1667, 0.062], ["C", 0.6667, 0.5, 0.062], ["C", 0.8333, 0.8333, 0.062], ["C", 0.6667, 1.0, 0.062], ["C", 0.8333, 0.3333, 0.062], ["C", 0.0, 0.6667, 0.062], ["C", 0.0, 0.1667, 0.062], ["Si", 0.1667, 0.5, 0.0993], ["Si", 0.3333, 0.8333, 0.0993], ["Si", 0.1667, 1.0, 0.0993], ["Si", 0.3333, 0.3333, 0.0993], ["Si", 0.5, 0.6667, 0.0993], ["Si", 0.5, 0.1667, 0.0993], ["Si", 0.6667, 0.5, 0.0993], ["Si", 0.8333, 0.8333, 0.0993], ["Si", 0.6667, 1.0, 0.0993], ["Si", 0.8333, 0.3333, 0.0993], ["Si", 0.0, 0.6667, 0.0993], ["Si", 0.0, 0.1667, 0.0993], ["C", 0.1667, 0.6667, 0.1118], ["C", 0.3333, 0.0, 0.1118], ["C", 0.1667, 0.1667, 0.1118], ["C", 0.3333, 0.5, 0.1118], ["C", 0.5, 0.8333, 0.1118], ["C", 0.5, 0.3333, 0.1118], ["C", 0.6667, 0.6667, 0.1118], ["C", 0.8333, 0.0, 0.1118], ["C", 0.6667, 0.1667, 0.1118], ["C", 0.8333, 0.5, 0.1118], ["C", 0.0, 0.8333, 0.1118], ["C", 0.0, 0.3333, 0.1118], ["Si", 0.1667, 0.6667, 0.149], ["Si", 0.3333, 0.0, 0.149], ["Si", 0.1667, 0.1667, 0.149], ["Si", 0.3333, 0.5, 0.149], ["Si", 0.5, 0.8333, 0.149], ["Si", 0.5, 0.3333, 0.149], ["Si", 0.6667, 0.6667, 0.149], ["Si", 0.8333, 0.0, 0.149], ["Si", 0.6667, 0.1667, 0.149], ["Si", 0.8333, 0.5, 0.149], ["Si", 0.0, 0.8333, 0.149], ["Si", 0.0, 0.3333, 0.149], ["C", 1.0, 0.5, 0.1613], ["C", 0.1667, 0.8333, 0.1613], ["C", 0.0, 0.0, 0.1613], ["C", 0.1667, 0.3333, 0.1613], ["C", 0.3333, 0.6667, 0.1613], ["C", 0.3333, 0.1667, 0.1613], ["C", 0.5, 0.5, 0.1613], ["C", 0.6667, 0.8333, 0.1613], ["C", 0.5, 1.0, 0.1613], ["C", 0.6667, 0.3333, 0.1613], ["C", 0.8333, 0.6667, 0.1613], ["C", 0.8333, 0.1667, 0.1613], ["Si", 1.0, 0.5, 0.1986], ["Si", 0.1667, 0.8333, 0.1986], ["Si", 0.0, 0.0, 0.1986], ["Si", 0.1667, 0.3333, 0.1986], ["Si", 0.3333, 0.6667, 0.1986], ["Si", 0.3333, 0.1667, 0.1986], ["Si", 0.5, 0.5, 0.1986], ["Si", 0.6667, 0.8333, 0.1986], ["Si", 0.5, 1.0, 0.1986], ["Si", 0.6667, 0.3333, 0.1986], ["Si", 0.8333, 0.6667, 0.1986], ["Si", 0.8333, 0.1667, 0.1986], ["C", 0.1667, 0.6667, 0.2111], ["C", 0.3333, 0.0, 0.2111], ["C", 0.1667, 0.1667, 0.2111], ["C", 0.3333, 0.5, 0.2111], ["C", 0.5, 0.8333, 0.2111], ["C", 0.5, 0.3333, 0.2111], ["C", 0.6667, 0.6667, 0.2111], ["C", 0.8333, 0.0, 0.2111], ["C", 0.6667, 0.1667, 0.2111], ["C", 0.8333, 0.5, 0.2111], ["C", 0.0, 0.8333, 0.2111], ["C", 0.0, 0.3333, 0.2111], ["H", 0.1667, 0.6667, 0.2322], ["H", 0.3333, 0.0, 0.2322], ["H", 0.1667, 0.1667, 0.2322], ["H", 0.3333, 0.5, 0.2322], ["H", 0.5, 0.8333, 0.2322], ["H", 0.5, 0.3333, 0.2322], ["H", 0.6667, 0.6667, 0.2322], ["H", 0.8333, 0.0, 0.2322], ["H", 0.6667, 0.1667, 0.2322], ["H", 0.8333, 0.5, 0.2322], ["H", 0.0, 0.8333, 0.2322], ["H", 0.0, 0.3333, 0.2322], ["O", 0.1389, 0.6764, 0.8349], ["O", 0.8409, 0.1497, 0.8975], ["B", 0.9856, 0.001, 0.604], ["B", 0.4694, 0.9662, 0.6446], ["O", 0.9486, 0.5773, 0.6751], ["B", 0.7625, 0.769, 0.7566], ["O", 0.2067, 0.3729, 0.9674], ["Ba", 0.39, 0.5083, 0.7421], ["O", 0.8513, 0.9273, 0.9008], ["O", 0.3282, 0.4267, 0.8868], ["Ba", 0.6367, 0.6701, 0.6139], ["Ba", 0.0189, 0.3438, 0.6074], ["O", 0.9484, 0.1155, 0.6938], ["O", 0.6794, 0.359, 0.5706], ["O", 0.6243, 0.2755, 0.8858], ["O", 0.1544, 0.4843, 0.9049], ["O", 0.4986, 0.0035, 0.5733], ["O", 0.1114, 0.5682, 0.6427], ["O", 0.6298, 0.807, 0.5743], ["B", 0.7828, 0.5965, 0.8894], ["O", 0.3207, 0.2481, 0.7286], ["O", 0.4699, 0.4951, 0.9685], ["O", 0.8626, 0.2893, 0.8128], ["O", 0.0111, 0.5182, 0.5732], ["O", 0.0766, 0.5592, 0.7525], ["B", 0.2337, 0.3753, 0.8039], ["O", 0.3174, 0.3915, 0.8254], ["B", 0.5657, 0.6908, 0.6803], ["B", 0.7214, 0.8099, 0.8924], ["Ba", 0.8608, 0.5357, 0.8166], ["O", 0.8829, 0.5993, 0.9047], ["O", 0.3202, 0.1347, 0.9686], ["O", 0.3341, 0.9406, 0.6363], ["B", 0.6446, 0.3564, 0.8644], ["O", 0.5735, 0.1029, 0.6531], ["O", 0.6852, 0.7584, 0.6685], ["O", 0.0815, 0.0225, 0.8025], ["B", 0.0534, 0.4241, 0.7495], ["B", 0.2728, 0.1578, 0.7069], ["Ba", 0.8739, 0.362, 0.9296], ["O", 0.9237, 0.3486, 0.6608], ["Ba", 0.0167, 0.7017, 0.6109], ["Ba", 0.1853, 0.3863, 0.6779], ["O", 0.0456, 0.1224, 0.6194], ["B", 0.2749, 0.7436, 0.8362], ["B", 0.3405, 0.502, 0.9587], ["O", 0.5129, 0.8657, 0.6395], ["O", 0.4706, 0.4879, 0.5718], ["B", 0.9743, 0.3274, 0.7965], ["Ba", 0.7806, 0.0335, 0.647], ["B", 0.6885, 0.4483, 0.753], ["Ba", 0.6468, 0.9735, 0.9359], ["Ba", 0.691, 0.3299, 0.6833], ["Ba", 0.665, 0.0833, 0.8524], ["Ba", 0.5134, 0.6019, 0.8531], ["B", 0.3383, 0.44, 0.5853], ["B", 0.8707, 0.0534, 0.8858], ["O", 0.1812, 0.8288, 0.5735], ["Ba", 0.458, 0.3061, 0.9286], ["O", 0.6851, 0.8191, 0.9673], ["B", 0.8596, 0.1488, 0.704], ["O", 0.7607, 0.1681, 0.7126], ["O", 0.6431, 0.415, 0.7764], ["O", 0.4123, 0.8083, 0.8376], ["Ba", 0.0894, 0.3341, 0.86], ["O", 0.8024, 0.6225, 0.5726], ["O", 0.3325, 0.1782, 0.5727], ["O", 0.9689, 0.3136, 0.7691], ["O", 0.9032, 0.062, 0.8601], ["Ba", 0.0633, 0.1206, 0.7497], ["O", 0.008, 0.0081, 0.9674], ["B", 0.9714, 0.9079, 0.8108], ["O", 0.179, 0.0087, 0.7099], ["O", 0.1071, 0.3791, 0.7292], ["O", 0.3027, 0.2185, 0.6816], ["O", 0.2697, 0.997, 0.9289], ["O", 0.4718, 0.9752, 0.9675], ["O", 0.7058, 0.6715, 0.895], ["O", 0.827, 0.1705, 0.9659], ["O", 0.7324, 0.4858, 0.7297], ["O", 0.4465, 0.6141, 0.6921], ["O", 0.3578, 0.5097, 0.9304], ["O", 0.6026, 0.3087, 0.839], ["Ba", 0.4934, 0.1848, 0.6063], ["O", 0.34, 0.4844, 0.6098], ["B", 0.7403, 0.4852, 0.5851], ["Ba", 0.1384, 0.986, 0.659], ["O", 0.8628, 0.789, 0.8175], ["O", 0.3448, 0.6381, 0.9685], ["O", 0.1134, 0.3923, 0.8083], ["O", 0.8368, 0.1752, 0.5747], ["O", 0.6648, 0.3481, 0.9648], ["Ba", 0.0291, 0.7098, 0.7212], ["B", 0.2749, 0.4708, 0.9074], ["B", 0.2586, 0.0026, 0.9547], ["O", 0.6129, 0.8268, 0.8836], ["O", 0.2074, 0.367, 0.5713], ["O", 0.9969, 0.0004, 0.5762], ["O", 0.2625, 0.3367, 0.7802], ["O", 0.7261, 0.5145, 0.8658], ["B", 0.9954, 0.502, 0.6594], ["O", 0.1733, 0.8681, 0.9687], ["Ba", 0.2261, 0.7197, 0.933], ["O", 0.7324, 0.4806, 0.6114], ["Ba", 0.3985, 0.2245, 0.8036], ["Ba", 0.3644, 0.7645, 0.5984], ["Ba", 0.8931, 0.7882, 0.943], ["O", 0.9097, 0.8711, 0.6175], ["O", 0.8952, 0.8194, 0.7512], ["O", 0.6308, 0.721, 0.761], ["O", 0.0138, 0.5425, 0.9661]]}, "structure_after_r2scan": {"lattice_angstrom": [[9.228, 5.328, 0.0], [-9.228, 5.328, 0.0], [0.0, 0.0, 50.701]], "sites_fractional": [["Si", 0.0012, 0.4985, 0.5417], ["Si", 0.1695, 0.8355, 0.5426], ["Si", 0.9957, 0.9987, 0.5437], ["Si", 0.1681, 0.3329, 0.5394], ["Si", 0.3321, 0.6664, 0.5311], ["Si", 0.3311, 0.1654, 0.5421], ["Si", 0.4972, 0.4969, 0.5394], ["Si", 0.6623, 0.8292, 0.5429], ["Si", 0.4987, 0.0042, 0.5413], ["Si", 0.6675, 0.3344, 0.5382], ["Si", 0.8286, 0.6583, 0.5404], ["Si", 0.8306, 0.1655, 0.5432], ["C", 0.1648, 0.6666, 0.5279], ["C", 0.3315, 0.0002, 0.5284], ["C", 0.163, 0.1635, 0.5291], ["C", 0.3334, 0.4991, 0.5265], ["C", 0.4999, 0.8348, 0.5282], ["C", 0.4982, 0.3323, 0.5277], ["C", 0.6648, 0.6645, 0.5288], ["C", 0.8298, 0.9971, 0.5301], ["C", 0.6666, 0.1669, 0.5282], ["C", 0.8363, 0.4993, 0.5273], ["C", 0.9975, 0.8312, 0.5307], ["C", 0.0004, 0.3322, 0.5291], ["Si", 0.1653, 0.6668, 0.4902], ["Si", 0.3329, 0.0006, 0.4915], ["Si", 0.1648, 0.1648, 0.4916], ["Si", 0.3333, 0.499, 0.4893], ["Si", 0.5011, 0.8349, 0.4903], ["Si", 0.4996, 0.3327, 0.4908], ["Si", 0.6671, 0.6665, 0.4912], ["Si", 0.8332, 0.9994, 0.4922], ["Si", 0.6666, 0.1666, 0.4912], ["Si", 0.8342, 0.4996, 0.4906], ["Si", 0.9996, 0.8337, 0.4921], ["Si", 0.9991, 0.3321, 0.4916], ["C", 0.1667, 0.5, 0.4785], ["C", 0.3333, 0.8333, 0.4785], ["C", 0.1667, 1.0, 0.4785], ["C", 0.3333, 0.3333, 0.4785], ["C", 0.5, 0.6667, 0.4785], ["C", 0.5, 0.1667, 0.4785], ["C", 0.6667, 0.5, 0.4785], ["C", 0.8333, 0.8333, 0.4785], ["C", 0.6667, 1.0, 0.4785], ["C", 0.8333, 0.3333, 0.4785], ["C", 0.0, 0.6667, 0.4785], ["C", 0.0, 0.1667, 0.4785], ["Si", 0.1667, 0.5, 0.4412], ["Si", 0.3333, 0.8333, 0.4412], ["Si", 0.1667, 1.0, 0.4412], ["Si", 0.3333, 0.3333, 0.4412], ["Si", 0.5, 0.6667, 0.4412], ["Si", 0.5, 0.1667, 0.4412], ["Si", 0.6667, 0.5, 0.4412], ["Si", 0.8333, 0.8333, 0.4412], ["Si", 0.6667, 1.0, 0.4412], ["Si", 0.8333, 0.3333, 0.4412], ["Si", 0.0, 0.6667, 0.4412], ["Si", 0.0, 0.1667, 0.4412], ["C", 0.1667, 0.6667, 0.4287], ["C", 0.3333, 0.0, 0.4287], ["C", 0.1667, 0.1667, 0.4287], ["C", 0.3333, 0.5, 0.4287], ["C", 0.5, 0.8333, 0.4287], ["C", 0.5, 0.3333, 0.4287], ["C", 0.6667, 0.6667, 0.4287], ["C", 0.8333, 0.0, 0.4287], ["C", 0.6667, 0.1667, 0.4287], ["C", 0.8333, 0.5, 0.4287], ["C", 0.0, 0.8333, 0.4287], ["C", 0.0, 0.3333, 0.4287], ["Si", 0.1667, 0.6667, 0.3915], ["Si", 0.3333, 0.0, 0.3915], ["Si", 0.1667, 0.1667, 0.3915], ["Si", 0.3333, 0.5, 0.3915], ["Si", 0.5, 0.8333, 0.3915], ["Si", 0.5, 0.3333, 0.3915], ["Si", 0.6667, 0.6667, 0.3915], ["Si", 0.8333, 0.0, 0.3915], ["Si", 0.6667, 0.1667, 0.3915], ["Si", 0.8333, 0.5, 0.3915], ["Si", 0.0, 0.8333, 0.3915], ["Si", 0.0, 0.3333, 0.3915], ["C", 1.0, 0.5, 0.3792], ["C", 0.1667, 0.8333, 0.3792], ["C", 0.0, 0.0, 0.3792], ["C", 0.1667, 0.3333, 0.3792], ["C", 0.3333, 0.6667, 0.3792], ["C", 0.3333, 0.1667, 0.3792], ["C", 0.5, 0.5, 0.3792], ["C", 0.6667, 0.8333, 0.3792], ["C", 0.5, 1.0, 0.3792], ["C", 0.6667, 0.3333, 0.3792], ["C", 0.8333, 0.6667, 0.3792], ["C", 0.8333, 0.1667, 0.3792], ["Si", 1.0, 0.5, 0.3419], ["Si", 0.1667, 0.8333, 0.3419], ["Si", 0.0, 0.0, 0.3419], ["Si", 0.1667, 0.3333, 0.3419], ["Si", 0.3333, 0.6667, 0.3419], ["Si", 0.3333, 0.1667, 0.3419], ["Si", 0.5, 0.5, 0.3419], ["Si", 0.6667, 0.8333, 0.3419], ["Si", 0.5, 1.0, 0.3419], ["Si", 0.6667, 0.3333, 0.3419], ["Si", 0.8333, 0.6667, 0.3419], ["Si", 0.8333, 0.1667, 0.3419], ["C", 0.1667, 0.6667, 0.3294], ["C", 0.3333, 0.0, 0.3294], ["C", 0.1667, 0.1667, 0.3294], ["C", 0.3333, 0.5, 0.3294], ["C", 0.5, 0.8333, 0.3294], ["C", 0.5, 0.3333, 0.3294], ["C", 0.6667, 0.6667, 0.3294], ["C", 0.8333, 0.0, 0.3294], ["C", 0.6667, 0.1667, 0.3294], ["C", 0.8333, 0.5, 0.3294], ["C", 0.0, 0.8333, 0.3294], ["C", 0.0, 0.3333, 0.3294], ["H", 0.1667, 0.6667, 0.3083], ["H", 0.3333, 0.0, 0.3083], ["H", 0.1667, 0.1667, 0.3083], ["H", 0.3333, 0.5, 0.3083], ["H", 0.5, 0.8333, 0.3083], ["H", 0.5, 0.3333, 0.3083], ["H", 0.6667, 0.6667, 0.3083], ["H", 0.8333, 0.0, 0.3083], ["H", 0.6667, 0.1667, 0.3083], ["H", 0.8333, 0.5, 0.3083], ["H", 0.0, 0.8333, 0.3083], ["H", 0.0, 0.3333, 0.3083], ["Si", 0.0057, 0.5085, 0.9976], ["Si", 0.1711, 0.8391, 0.0013], ["Si", 0.0007, 0.0079, 0.9987], ["Si", 0.1719, 0.3393, 0.9992], ["Si", 0.3396, 0.665, 0.0004], ["Si", 0.331, 0.1621, 0.0012], ["Si", 0.4945, 0.4958, 0.0009], ["Si", 0.6729, 0.8338, 0.9989], ["Si", 0.4983, 0.9966, 0.9986], ["Si", 0.6646, 0.3326, 0.9968], ["Si", 0.8329, 0.664, 0.0083], ["Si", 0.8318, 0.1675, 0.9977], ["C", 0.1721, 0.671, 0.0114], ["C", 0.3352, 0.0002, 0.0136], ["C", 0.168, 0.17, 0.0121], ["C", 0.334, 0.5004, 0.0142], ["C", 0.5045, 0.8329, 0.0117], ["C", 0.4995, 0.3315, 0.0116], ["C", 0.665, 0.6634, 0.0126], ["C", 0.8342, 0.0026, 0.012], ["C", 0.6652, 0.1674, 0.0109], ["C", 0.8341, 0.4973, 0.0117], ["C", 0.9999, 0.835, 0.0122], ["C", 0.0015, 0.3371, 0.0102], ["Si", 0.1683, 0.6672, 0.0492], ["Si", 0.3345, 0.9999, 0.05], ["Si", 0.1664, 0.1679, 0.0493], ["Si", 0.3329, 0.4995, 0.0502], ["Si", 0.5013, 0.8339, 0.049], ["Si", 0.4995, 0.332, 0.0492], ["Si", 0.6653, 0.6661, 0.0504], ["Si", 0.8333, 0.0014, 0.049], ["Si", 0.6658, 0.1664, 0.0484], ["Si", 0.8331, 0.4978, 0.0499], ["Si", 0.0003, 0.8344, 0.0503], ["Si", 0.0004, 0.334, 0.0484], ["C", 0.1667, 0.5, 0.062], ["C", 0.3333, 0.8333, 0.062], ["C", 0.1667, 1.0, 0.062], ["C", 0.3333, 0.3333, 0.062], ["C", 0.5, 0.6667, 0.062], ["C", 0.5, 0.1667, 0.062], ["C", 0.6667, 0.5, 0.062], ["C", 0.8333, 0.8333, 0.062], ["C", 0.6667, 1.0, 0.062], ["C", 0.8333, 0.3333, 0.062], ["C", 0.0, 0.6667, 0.062], ["C", 0.0, 0.1667, 0.062], ["Si", 0.1667, 0.5, 0.0993], ["Si", 0.3333, 0.8333, 0.0993], ["Si", 0.1667, 1.0, 0.0993], ["Si", 0.3333, 0.3333, 0.0993], ["Si", 0.5, 0.6667, 0.0993], ["Si", 0.5, 0.1667, 0.0993], ["Si", 0.6667, 0.5, 0.0993], ["Si", 0.8333, 0.8333, 0.0993], ["Si", 0.6667, 1.0, 0.0993], ["Si", 0.8333, 0.3333, 0.0993], ["Si", 0.0, 0.6667, 0.0993], ["Si", 0.0, 0.1667, 0.0993], ["C", 0.1667, 0.6667, 0.1118], ["C", 0.3333, 0.0, 0.1118], ["C", 0.1667, 0.1667, 0.1118], ["C", 0.3333, 0.5, 0.1118], ["C", 0.5, 0.8333, 0.1118], ["C", 0.5, 0.3333, 0.1118], ["C", 0.6667, 0.6667, 0.1118], ["C", 0.8333, 0.0, 0.1118], ["C", 0.6667, 0.1667, 0.1118], ["C", 0.8333, 0.5, 0.1118], ["C", 0.0, 0.8333, 0.1118], ["C", 0.0, 0.3333, 0.1118], ["Si", 0.1667, 0.6667, 0.149], ["Si", 0.3333, 0.0, 0.149], ["Si", 0.1667, 0.1667, 0.149], ["Si", 0.3333, 0.5, 0.149], ["Si", 0.5, 0.8333, 0.149], ["Si", 0.5, 0.3333, 0.149], ["Si", 0.6667, 0.6667, 0.149], ["Si", 0.8333, 0.0, 0.149], ["Si", 0.6667, 0.1667, 0.149], ["Si", 0.8333, 0.5, 0.149], ["Si", 0.0, 0.8333, 0.149], ["Si", 0.0, 0.3333, 0.149], ["C", 1.0, 0.5, 0.1613], ["C", 0.1667, 0.8333, 0.1613], ["C", 0.0, 0.0, 0.1613], ["C", 0.1667, 0.3333, 0.1613], ["C", 0.3333, 0.6667, 0.1613], ["C", 0.3333, 0.1667, 0.1613], ["C", 0.5, 0.5, 0.1613], ["C", 0.6667, 0.8333, 0.1613], ["C", 0.5, 1.0, 0.1613], ["C", 0.6667, 0.3333, 0.1613], ["C", 0.8333, 0.6667, 0.1613], ["C", 0.8333, 0.1667, 0.1613], ["Si", 1.0, 0.5, 0.1986], ["Si", 0.1667, 0.8333, 0.1986], ["Si", 0.0, 0.0, 0.1986], ["Si", 0.1667, 0.3333, 0.1986], ["Si", 0.3333, 0.6667, 0.1986], ["Si", 0.3333, 0.1667, 0.1986], ["Si", 0.5, 0.5, 0.1986], ["Si", 0.6667, 0.8333, 0.1986], ["Si", 0.5, 1.0, 0.1986], ["Si", 0.6667, 0.3333, 0.1986], ["Si", 0.8333, 0.6667, 0.1986], ["Si", 0.8333, 0.1667, 0.1986], ["C", 0.1667, 0.6667, 0.2111], ["C", 0.3333, 0.0, 0.2111], ["C", 0.1667, 0.1667, 0.2111], ["C", 0.3333, 0.5, 0.2111], ["C", 0.5, 0.8333, 0.2111], ["C", 0.5, 0.3333, 0.2111], ["C", 0.6667, 0.6667, 0.2111], ["C", 0.8333, 0.0, 0.2111], ["C", 0.6667, 0.1667, 0.2111], ["C", 0.8333, 0.5, 0.2111], ["C", 0.0, 0.8333, 0.2111], ["C", 0.0, 0.3333, 0.2111], ["H", 0.1667, 0.6667, 0.2322], ["H", 0.3333, 0.0, 0.2322], ["H", 0.1667, 0.1667, 0.2322], ["H", 0.3333, 0.5, 0.2322], ["H", 0.5, 0.8333, 0.2322], ["H", 0.5, 0.3333, 0.2322], ["H", 0.6667, 0.6667, 0.2322], ["H", 0.8333, 0.0, 0.2322], ["H", 0.6667, 0.1667, 0.2322], ["H", 0.8333, 0.5, 0.2322], ["H", 0.0, 0.8333, 0.2322], ["H", 0.0, 0.3333, 0.2322], ["O", 0.1592, 0.6349, 0.8338], ["O", 0.8447, 0.1415, 0.8968], ["B", 0.9773, 0.9866, 0.6034], ["B", 0.4594, 0.9346, 0.6432], ["O", 0.8938, 0.5242, 0.6761], ["B", 0.7683, 0.7392, 0.7611], ["O", 0.2068, 0.3725, 0.9674], ["Ba", 0.4023, 0.4952, 0.7446], ["O", 0.8614, 0.9241, 0.9003], ["O", 0.3421, 0.4358, 0.8863], ["Ba", 0.6386, 0.6706, 0.6136], ["Ba", 0.0129, 0.3279, 0.6068], ["O", 0.9244, 0.1306, 0.7047], ["O", 0.6764, 0.3546, 0.5707], ["O", 0.6458, 0.2801, 0.8888], ["O", 0.1614, 0.4823, 0.9049], ["O", 0.5002, 0.0013, 0.5728], ["O", 0.0841, 0.5302, 0.6492], ["O", 0.633, 0.807, 0.5741], ["B", 0.8185, 0.5993, 0.889], ["O", 0.3074, 0.2615, 0.7199], ["O", 0.4699, 0.4933, 0.969], ["O", 0.8888, 0.2601, 0.8113], ["O", 0.013, 0.5117, 0.5734], ["O", 0.0069, 0.5215, 0.7599], ["B", 0.2581, 0.3334, 0.8031], ["O", 0.3395, 0.3547, 0.8251], ["B", 0.5709, 0.6813, 0.6828], ["B", 0.7458, 0.8066, 0.8883], ["Ba", 0.8769, 0.5012, 0.8106], ["O", 0.9169, 0.6101, 0.9057], ["O", 0.3206, 0.1343, 0.9687], ["O", 0.326, 0.9043, 0.633], ["B", 0.6784, 0.3536, 0.8662], ["O", 0.5469, 0.0663, 0.6556], ["O", 0.6911, 0.7508, 0.6713], ["O", 0.1276, 0.9868, 0.7978], ["B", 0.0464, 0.4247, 0.7517], ["B", 0.2694, 0.1648, 0.6992], ["Ba", 0.8793, 0.3551, 0.9301], ["O", 0.8821, 0.304, 0.661], ["Ba", 0.0171, 0.678, 0.6109], ["Ba", 0.1834, 0.3904, 0.6795], ["O", 0.0222, 0.1013, 0.6207], ["B", 0.2789, 0.7522, 0.8338], ["B", 0.3416, 0.5009, 0.9589], ["O", 0.5163, 0.8458, 0.6374], ["O", 0.4697, 0.4878, 0.572], ["B", 0.0003, 0.2967, 0.795], ["Ba", 0.7749, 0.0268, 0.6532], ["B", 0.6682, 0.4025, 0.7531], ["Ba", 0.6497, 0.9668, 0.9362], ["Ba", 0.631, 0.2998, 0.682], ["Ba", 0.691, 0.07, 0.8503], ["Ba", 0.5385, 0.5624, 0.8528], ["B", 0.3369, 0.4339, 0.5856], ["B", 0.8912, 0.0555, 0.8861], ["O", 0.1787, 0.8247, 0.574], ["Ba", 0.4641, 0.3059, 0.9303], ["O", 0.6873, 0.8171, 0.9676], ["B", 0.8352, 0.1711, 0.7116], ["O", 0.739, 0.2002, 0.718], ["O", 0.639, 0.3506, 0.7761], ["O", 0.4007, 0.8682, 0.8335], ["Ba", 0.1066, 0.3485, 0.859], ["O", 0.8006, 0.618, 0.573], ["O", 0.3343, 0.1753, 0.5734], ["O", 0.9975, 0.2936, 0.7674], ["O", 0.9419, 0.0744, 0.8614], ["Ba", 0.0785, 0.0972, 0.7472], ["O", 0.0086, 0.0074, 0.9675], ["B", 0.0157, 0.8757, 0.8063], ["O", 0.1726, 0.0184, 0.7031], ["O", 0.1297, 0.4413, 0.7299], ["O", 0.3186, 0.2216, 0.6741], ["O", 0.2669, 0.9973, 0.9289], ["O", 0.4767, 0.9761, 0.9671], ["O", 0.7353, 0.6706, 0.8926], ["O", 0.8242, 0.1642, 0.966], ["O", 0.6911, 0.4632, 0.7308], ["O", 0.4517, 0.6068, 0.6947], ["O", 0.3637, 0.5073, 0.9305], ["O", 0.6374, 0.2987, 0.841], ["Ba", 0.4976, 0.1735, 0.6054], ["O", 0.3372, 0.4732, 0.6106], ["B", 0.7354, 0.4805, 0.5851], ["Ba", 0.152, 0.9854, 0.6522], ["O", 0.9043, 0.7617, 0.8135], ["O", 0.3446, 0.637, 0.9681], ["O", 0.138, 0.3523, 0.8065], ["O", 0.8323, 0.1739, 0.5745], ["O", 0.6668, 0.3494, 0.9651], ["Ba", 0.9908, 0.6525, 0.7196], ["B", 0.2844, 0.4737, 0.9073], ["B", 0.2572, 0.0026, 0.9549], ["O", 0.6427, 0.8162, 0.8749], ["O", 0.2061, 0.3633, 0.5715], ["O", 0.9931, 0.0023, 0.5761], ["O", 0.2887, 0.293, 0.7797], ["O", 0.7673, 0.5108, 0.866], ["B", 0.9524, 0.455, 0.6618], ["O", 0.1736, 0.8677, 0.9688], ["Ba", 0.2182, 0.716, 0.9331], ["O", 0.7264, 0.4742, 0.6116], ["Ba", 0.4141, 0.1712, 0.8084], ["Ba", 0.3706, 0.7582, 0.5939], ["Ba", 0.8952, 0.7863, 0.9439], ["O", 0.9197, 0.8533, 0.6156], ["O", 0.8929, 0.799, 0.7506], ["O", 0.6427, 0.6803, 0.7704], ["O", 0.0116, 0.5407, 0.9662]]}, "definitions": "The barrier for holes is the channel's valence edge less the insulator's, and that for electrons is the insulator's conduction edge less the channel's. By our own rule, the glass's valence edge passes over one filled level for every 20 anions, which in oxides usually puts it 0.2 to 0.7 eV under the highest, and with nitrogen can put it further. Its conduction edge passes over up to as many empty levels that are spread over fewer than ten atoms.", "run_times": ["r²SCAN and HSE06 on the channel's crystal (8 atoms): 8 s on 16 vCPUs (Intel Xeon).", "melt, quench and vibrations of the glass with PET-MAD, 6 runs (108 atoms): 2,261 to 2,433 s each on 4 vCPUs (AMD EPYC).", "r²SCAN relaxation of the glass in the DFT code, 6 runs (108 atoms): 517 to 604 s each on 16 vCPUs (AMD EPYC).", "levels of the glass in the DFT code, once with HSE06 and twice with dielectric-dependent PBE0, 6 runs (108 atoms): 249 to 600 s each on 16 vCPUs (AMD EPYC, Intel Xeon).", "melt and quench of the insulator on the channel with PET-MAD, 10 runs (279 atoms): 724 to 1,791 s each on 16 vCPUs (AMD EPYC, Intel Xeon).", "r²SCAN relaxation of the stack in the DFT code, 10 runs (375 atoms): 254 to 774 s each on 16 vCPUs (AMD EPYC, Intel Xeon)."]}